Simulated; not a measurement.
{"series": "Knocking O, kicked with any ligands of its own, off amorphous HfO₂ with 6.7 OH per nm², along the normal, after a modification (added HCl)", "what_changes": "the coverage, and with it the site", "about": "These values are gathered from the members' own records, and the series may have further members that aren't given here. A pair of members is compared in the methods that have both. The methods disagree on it if two put it in opposite orders, each by more than any stated margin, and it's otherwise too close to tell if one is within that margin. Signs are counted likewise. A percentage is null where the mean size is within the margin. Agreement between methods doesn't show that they're right.", "quantities": [{"quantity": "the least kick that takes it off, in eV", "methods_and_checks": ["Molecular dynamics in r²SCAN in VASP, on few k-points, with each threshold found to within 3%. Where surfaces are compared, each has one site, chosen for its few bonds to the host, and beside a foreign atom if any is. It needn't be the easiest site. A group's atoms all get the same velocity, and the threshold for a recoil of just one of them could be quite different. A sample was searched again in other functionals. Three thresholds in r²SCAN were checked against electron-beam damage. A threshold's largest part is the energy to free an atom, which was checked by 24 elements' cohesive energies, without zero-point or spin–orbit terms. In r²SCAN those are a mean of 0.36 eV (6%) off, and the differences between elements 0.51 eV (25%), of which 94% have the right sign. The three thresholds meet the marks that were set beforehand, and those differences miss theirs, of 20%. Neither check has a surface of this sort, so it's unchecked."], "members": [{"member": "none: OH from atom 102, with 1 bond to Hf", "note": "Its own record lists doubts.", "r²SCAN": 6.56}, {"member": "1 in the cell, or 0.8 per nm²: H₂O from atom 96, with 1 bond to Hf", "note": "Its own record lists doubts.", "r²SCAN": 1.88}, {"member": "8 in the cell, or 6.7 per nm²: H₃O from atom 85, with 0 bonds to the rest", "note": "H₂O leaves. Its own record lists doubts.", "r²SCAN": 3.35}]}, {"quantity": "the frozen removal energy, in eV", "methods_and_checks": ["In VASP, on few k-points. The energy to take the kicked atoms far away with every atom frozen, theirs and the slab's, as single points on the r²SCAN structure. The slab and the free atoms are each neutral, and each the lowest that a few starting spins led to. The other methods start from r²SCAN's electronic states, and only rVV10 has long-range dispersion. Nothing relaxes, so it's more than a desorption energy. It can't be measured."], "members": [{"member": "none: OH from atom 102, with 1 bond to Hf", "note": "Its own record lists doubts.", "r²SCAN": 5.93, "r²SCAN+rVV10": 5.99, "PBEsol": 6.2, "RPBE": 5.51, "HSE06": 5.81}, {"member": "1 in the cell, or 0.8 per nm²: H₂O from atom 96, with 1 bond to Hf", "note": "Its own record lists doubts.", "r²SCAN": 2.23, "r²SCAN+rVV10": 2.36, "PBEsol": 2.2, "RPBE": 1.49, "HSE06": 2.08}, {"member": "8 in the cell, or 6.7 per nm²: H₃O from atom 85, with 0 bonds to the rest", "note": "Its own record lists doubts.", "r²SCAN": 6.7, "r²SCAN+rVV10": 6.82, "PBEsol": 6.54, "RPBE": 5.84, "HSE06": 7.11}], "agreement": {"margin": 0.1, "all methods": {"on_each_member's_sign": {"agree": 3, "disagree": 0}, "on_each_pair's_order": {"agree": 3, "disagree": 0}}, "r²SCAN+rVV10 against r²SCAN": {"on_each_member's_sign": {"agree": 3, "disagree": 0}, "on_each_pair's_order": {"agree": 3, "disagree": 0}, "mean_difference": 0.103, "mean_absolute_difference_as_percent_of_the_mean_size": 2.1, "mean_absolute_difference_in_changes_between_members_as_percent_of_their_mean_size": 1.6}, "PBEsol against r²SCAN": {"on_each_member's_sign": {"agree": 3, "disagree": 0}, "on_each_pair's_order": {"agree": 3, "disagree": 0}, "mean_difference": 0.0267, "mean_absolute_difference_as_percent_of_the_mean_size": 3.1, "mean_absolute_difference_in_changes_between_members_as_percent_of_their_mean_size": 9.6}, "RPBE against r²SCAN": {"on_each_member's_sign": {"agree": 3, "disagree": 0}, "on_each_pair's_order": {"agree": 3, "disagree": 0}, "mean_difference": -0.673, "mean_absolute_difference_as_percent_of_the_mean_size": 13.6, "mean_absolute_difference_in_changes_between_members_as_percent_of_their_mean_size": 9.8}, "HSE06 against r²SCAN": {"on_each_member's_sign": {"agree": 3, "disagree": 0}, "on_each_pair's_order": {"agree": 3, "disagree": 0}, "mean_difference": 0.0467, "mean_absolute_difference_as_percent_of_the_mean_size": 4.6, "mean_absolute_difference_in_changes_between_members_as_percent_of_their_mean_size": 12.5}}}]}